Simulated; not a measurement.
{"formula": "C26H36Cd2N2S6", "space_group": "P-1", "property": "surface energy and band edges", "of": {"face": "(0 0 1)", "terminations": ["H, with CH2 (out of C3H2) at 0.70 Å, half a plane of H at 1.41 Å and H at 1.61 Å beneath it as cut", "half a plane of H, with S at 0.14 Å, 2 C (out of C3H2) at 0.78 Å, H at 1.14 Å, C at 1.32 Å and H at 1.63 Å beneath it as cut"]}, "method": {"name": "r²SCAN+rVV10 on a slab", "program": "dft"}, "notes": ["The cut isn't flat, but goes round some atoms.", "The cut breaks 1.3 Cd–S (2.50 Å) bonds per nm², for the two new faces together.", "The slab's two sides differ, so its energy and stress are their means, and any pair of numbers is in the order of the terminations.", "The slab is bare and stoichiometric. A learned potential (PET-OMat) chose its cut.", "The remaining notes are on the crystal's structure and ground state.", "The gap in r²SCAN+rVV10 is typically 20 to 30% too narrow, by our tests."], "caution": "Some of these results are doubtful; see the notes after them.", "structure": {"cell": {"a": 8.664, "b": 9.319, "c": 11.225, "alpha": 105.24, "beta": 107.44, "gamma": 102.08}, "sites": [["N", "2i", 0.1419, 0.0478, 0.2813], ["H", "2i", 0.0521, 0.8782, 0.8257], ["H", "2i", 0.0116, 0.1878, 0.8032], ["H", "2i", 0.1059, -0.0281, 0.7177], ["H", "2i", 0.0283, 0.8972, 0.0805], ["H", "2i", 0.0386, 0.2235, 0.3509], ["H", "2i", 0.1229, 0.4206, 0.1917], ["H", "2i", 0.1342, 0.501, 0.8345], ["H", "2i", 0.1941, 0.8472, 0.185], ["H", "2i", 0.1132, 0.9517, 0.427], ["H", "2i", 0.2471, 0.1501, 0.4914], ["H", "2i", 0.2507, 0.5959, 0.4593], ["H", "2i", 0.3348, 0.8067, 0.7726], ["H", "2i", 0.2278, 0.1547, 0.1584], ["H", "2i", 0.3124, 0.2719, 0.3309], ["H", "2i", 0.3686, 0.7229, 0.9648], ["H", "2i", 0.3219, 0.9945, 0.4225], ["H", "2i", 0.4446, 0.6462, 0.3459], ["H", "2i", 0.386, 0.111, 0.2742], ["Cd", "2i", 0.4031, 0.3669, 0.829], ["C", "2i", -0.0052, 0.1101, 0.2716], ["C", "2i", 0.069, 0.455, 0.1072], ["C", "2i", 0.0764, 0.5002, 0.9078], ["C", "2i", 0.0844, 0.8891, 0.1782], ["C", "2i", 0.1477, 0.4541, 0.0152], ["C", "2i", 0.2119, 1.0354, 0.4161], ["C", "2i", 0.2773, 0.1547, 0.2598], ["C", "2i", 0.3599, 0.5532, 0.4775], ["C", "2i", 0.407, 0.8929, 0.8719], ["C", "2i", 0.3858, 0.4711, 0.5663], ["C", "2i", 0.4273, 0.8449, 0.9812], ["C", "2i", 0.4788, 0.0497, 0.8887], ["C", "2i", 0.4707, 0.581, 0.4128], ["S", "2i", 0.2351, 0.4341, 0.6397], ["S", "2i", 0.3243, 0.3835, 0.0348], ["S", "2i", 0.4504, 0.1082, 0.7481]], "relaxed_in": "r²SCAN+rVV10", "starting_structure": "a measured one from the Crystallography Open Database", "slab": {"atoms": 216, "thickness_A": 30.1, "surface_cell": {"a": 8.66, "b": 9.32, "gamma": 102.1}}}, "values": {"mean_surface_energy_J_per_m2": null, "ionisation_energy_eV": null, "electron_affinity_eV": null}, "ground_state": {"method": "r²SCAN+rVV10", "program": "dft", "energy_above_hull_meV_per_atom": 146, "magnetic_order": "none"}, "notes_on_the_results": {"notes": ["As cut, the slab has an electric field inside, from a polar cut or from charge that passes between its sides, and it wasn't relaxed. Another termination of this face needn't have one. Such a field tilts a slab's levels, and makes its energy depend on its thickness. So its figures are unreliable, and none is given as a value.", "The remaining notes are on the crystal's structure and ground state.", "The crystal's relaxation moved far from the starting structure.", "Its volume ends 6% smaller than in the measured structure from which it began."], "on_the_method": {"known_error": "None applies, since it gives no value."}}, "run_times": {"this_property": ["The learned potential PET-OMat, first guess at the structure, which DFT may not use (72 atoms): 45 s on 4 vCPUs (AMD EPYC).", "The learned potential PET-OMat, screening and relaxations of candidate slabs, 6 runs: from 9 s (at most 128 atoms) to 41 min (at most 200 atoms, 11 faces) on 16 vCPUs, summing to 59 min.", "r²SCAN+rVV10 relaxation in a fixed cell, 6 runs (4 k-points, cell with vacuum): from 1.9 min (144 atoms, 14 steps) to 4.0 min (216 atoms, 16 steps) on 16 vCPUs (AMD EPYC), summing to 18 min.", "r²SCAN+rVV10 single point, 17 runs: from 13 s (72 atoms, 20 k-points) to 7.6 min (216 atoms, 42 k-points, cell with vacuum) on 16 vCPUs (AMD EPYC), summing to 22 min.", "r²SCAN+rVV10 single point with band energies, 5 runs: from 8 s (72 atoms, 12 k-points, bands at 1 k-point) to 3.1 min (216 atoms, 9 k-points, bands at 17 k-points, cell with vacuum) on 16 vCPUs (AMD EPYC), summing to 7.7 min.", "HSE06 single point with band energies (72 atoms, 12 k-points, bands at 3 k-points): 57 s on 32 vCPUs (AMD EPYC).", "HSE06 single point, 3 runs (144 atoms, 4 k-points, cell with vacuum): 1.9 to 3.6 min each on 16 vCPUs (AMD EPYC), summing to 7.8 min.", "Together these used 31 vCPU-hours.", "These runs were for 4 cuts of its faces together."]}}